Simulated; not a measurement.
{"formula": "CsBO2", "space_group": "R-3c", "property": "band gap under pressure", "method": {"name": "r²SCAN, from cells of slightly less and more volume with the shape and atoms relaxed, at 0 K", "program": "dft", "known_error": "In our tests of r²SCAN on nine mostly stiff crystals without moments, the gap's dE/d ln V was on average 1.0 eV from the measured one and its dE/dP 7 meV per GPa, though a soft crystal's error per GPa can be many times that."}, "notes": ["The remaining notes are on the crystal's structure and ground state.", "The gap in r²SCAN is typically 20 to 30% too narrow, by our tests."], "caution": "Some of these results are doubtful; see the notes after them.", "structure": {"cell": {"a": 13.704, "c": 8.364}, "sites": [["Cs", "18e", 0.4407, 0, 0.25], ["B", "18e", 0.1056, 0, 0.25], ["O", "18e", 0.2017, 0, 0.25], ["O", "18e", 0.8992, 0, 0.25]], "relaxed_in": "r²SCAN", "starting_structure": "a measured one from the Crystallography Open Database"}, "values": {"gap_slope_with_pressure_meV_per_GPa": 151, "gap_slope_with_log_volume_eV": -3.57, "least_direct_gap_slope_with_log_volume_eV": null, "hydrostatic_bulk_modulus_GPa": 23.6}, "ground_state": {"method": "r²SCAN", "program": "dft", "energy_above_hull_meV_per_atom": 0, "band_gap_eV": 4.39, "magnetic_order": "none"}, "notes_on_the_results": {"notes": ["With 2% less and more volume (steps of 0.02 in ln V), and the shape and atoms relaxed, the pressure changes by +0.50 and −0.44 GPa, which is a bulk modulus of 23.6 GPa. Each 1% of volume changes a by 0.05% and c by 0.90%.", "The r²SCAN gap changes by +72 meV when squeezed and by −71 meV when stretched, so dE/d ln V is −3.57 eV and dE/dP is 151.4 meV per GPa.", "The least direct gap changes by +58 meV when squeezed and by −68 meV when stretched. Those make no single slope. The squeezed side alone gives a dE/d ln V of −2.92 eV and the stretched side −3.38, and neither counts as a result."]}, "run_times": {"this_property": ["r²SCAN relaxation in a fixed cell, 5 runs (24 atoms, 5×5×5 k-mesh): from 11 s (3 steps) to 13 s (4 steps) on 16 vCPUs (AMD EPYC), summing to 58 s.", "r²SCAN single point with band energies, 3 runs (24 atoms, 3×3×3 k-mesh): from 8 s (bands at 26 k-points) to 8 s (bands at 25 k-points) on 16 vCPUs (AMD EPYC), summing to 24 s.", "Together these used 22 vCPU-minutes."]}}